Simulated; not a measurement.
{"step": "SiClI3* → SiI3* + Cl*", "face": "Mo₅Si₃(110)", "about": "Part of a network of reactions for the thermal atomic layer deposition of Mo5Si3 on itself. The slab was cut from the crystal at rev-vdW-DF2's lattice (a = 9.661, c = 4.905 Å), and is 6.8 Å thick, with its lowest 39% of atoms held and Si outermost. In rev-vdW-DF2 it had the lowest surface energy of 18 endings of 3 low-index faces that aren't polar, each in its smallest cell, at chemical potentials midway between those of the film's equilibria with its two neighbouring solids. In rev-vdW-DF2's tests of this slab with Cl, CO and an adatom, a finer k-mesh than the energies' moved an energy of adsorption by up to 0.01 eV (0.7%), a wider cell (where the site was the same) by 0.010 eV (0.5%), and more held layers by 0.11 eV (5.8%), where the percentages are of those energies' mean size.", "method": "Plane-wave PAW DFT in our DFT code. rev-vdW-DF2 made the structures and vibrations, from starts that learned potentials proposed, and r²SCAN+rVV10, optB88-vdW and RPBE are single points on those structures. optB88-vdW is close kin to rev-vdW-DF2, so their agreement shows little, and RPBE has no dispersion, so it binds large fragments too weakly. A star marks what is adsorbed. Each fragment is alone in its cell on a clean face, where a film that grows is crowded and rough. Energies are electronic, with no zero-point energy unless they say so. The slab is Mo30Si24, with its lowest 21 atoms held, in a cell of 1.01 nm² by 25 Å, with a dipole correction. Its k-mesh is 2×2 shifted for structures and 3×3 for energies, which are extrapolated from a Gaussian smearing of 0.2 eV. Each energy had a search for lower electronic states. rev-vdW-DF2's also tested for a magnet, and the other methods have spin only where it found one. Wavenumbers are with the slab held still, so by the reduced mass the stretch of a bond to one of its atoms is too low, by up to about half where that atom is much the lighter. Reactants and products are each at their lowest found, and apart, from runs that aren't among those timed here. For a metal complex that any cycle doses, a whole silane, H2, O2, O3 and N2O, that is only among the forms in which it lands from the gas. Free molecules and solids were relaxed in rev-vdW-DF2 too, in cells and meshes of their own, and each method has one cutoff for them and the slab. Atoms count as bonded within 1.22 times the sum of their covalent radii plus 0.1 Å, and hollows of different stacking aren't told apart.", "search": "The learned potential PET-MAD began 18 scans and 40 guesses with the bonds half made, and refined the lowest. Another learned potential climbed from 32 copies of the lowest tops. DFT tried 1 of the lowest paths, and a lower one may exist. Moves between sites and conformers are taken to be faster than the step. One calculator jumped between all these structures, which is the likely cause of any warning on its trajectory's energy.", "known_errors": ["Against 15 barriers of small molecules on Ru, Rh, Ir and NiAl, derived from measurements (three are those of functionals that match molecular beams, one of them RPBE), the mean absolute error was 0.41 eV (46% of the mean size) in rev-vdW-DF2, 0.50 (55%) in r²SCAN+rVV10, 0.35 (39%) in optB88-vdW and 0.16 (18%) in RPBE. On average rev-vdW-DF2 put the 7 from the gas 0.56 eV (77%) too low, the 5 splittings on the surface 0.29 eV (31%) too low and the 3 recombinations 0.28 eV (22%) too high. In rev-vdW-DF2, 29 differences between them of over 0.2 eV (0.87 on average) were 58% off, and 86% had the right sign. So rev-vdW-DF2 missed our pass mark (0.2 eV and 25%, with differences under 50% off and 85% right in sign). RPBE met it. Trends between faces are barely tested. No measured case had a halogen, a precursor or a large ligand, or was on Mo or a silicide.", "A random 162 steps were searched again on PET-MAD alone, about three times as hard and from another seed. In rev-vdW-DF2 its top was over 0.1 eV lower (about 14% of a typical barrier) in 24, and that much higher in 11. Only 10 of the lower ones were converged saddles that lead to the products, and those were at most 0.5 eV lower.", "As a test of the program alone, VASP made r²SCAN+rVV10 single points on the same structures for 1099 steps of smaller fragments without spin. Its barriers differed from our DFT code's by a mean 0.004 eV (0.6% of their mean size), and by at most 0.03."], "outcome": "The top is a saddle that was converged on DFT's forces, with a negative curvature along its mode. DFT relaxations from its two sides gave the structures before and after it. Those could stop at 0.05 eV/Å, so either may be a shelf and no true minimum.", "top_above_the_reactants_eV": {"rev-vdW-DF2": 0.57, "r²SCAN+rVV10": 0.76, "optB88-vdW": 0.59, "RPBE": 0.69, "range": "0.19 eV, 29% of their mean size (0.19 eV without RPBE)"}, "top_above_the_free_molecule_eV": {"rev-vdW-DF2": -1.95, "r²SCAN+rVV10": -1.69, "optB88-vdW": -1.89, "RPBE": 0.05, "range": "2.00 eV, 143% of their mean size (0.26 eV without RPBE)", "signs": "differ, but only by RPBE's"}, "reaction_energy_eV": {"rev-vdW-DF2": -0.33, "r²SCAN+rVV10": -0.22, "optB88-vdW": -0.31, "RPBE": -0.11, "range": "0.22 eV, 91% of their mean size (0.11 eV without RPBE)", "signs": "agree"}, "rates": {"about": "By transition-state theory, at kT/h over the highest in free energy of the top and the two sides, with no tunnelling, diffusion or count of equivalent paths. Where two fragments meet, a constant is per site, and is to be multiplied by both coverages. The adsorbate's atoms vibrate harmonically on a rigid slab, with imaginary modes and those under 50 cm⁻¹ raised to that, which understates the entropy of what is loosely bound.", "°C": [200, 300, 400], "forward": {"rev-vdW-DF2_zero_point_change_to_the_top_eV": -0.03, "rev-vdW-DF2_prefactor_over_the_top_at_300_°C_per_s": "6.1e+12", "log10_rate_constant_per_s": {"rev-vdW-DF2": [7.0, 8.0, 8.8], "r²SCAN+rVV10": [4.9, 6.3, 7.3], "optB88-vdW": [6.8, 7.9, 8.6], "RPBE": [5.7, 7.0, 7.9], "range": [2.1, 1.7, 1.5], "range_without_RPBE": [2.1, 1.7, 1.5]}}, "backward": {"rev-vdW-DF2_zero_point_change_to_the_top_eV": -0.01, "rev-vdW-DF2_prefactor_over_the_top_at_300_°C_per_s": "4.7e+12", "log10_rate_constant_per_s": {"rev-vdW-DF2": [3.2, 4.9, 6.1], "r²SCAN+rVV10": [2.3, 4.1, 5.4], "optB88-vdW": [3.2, 4.9, 6.1], "RPBE": [4.3, 5.8, 6.8], "range": [2.0, 1.7, 1.4], "range_without_RPBE": [0.9, 0.8, 0.7]}}, "from_the_gas": {"about": "Of an ideal gas that is trapped at every collision, and then either leaves or takes this step, on 15 sites a nm².", "collisions_per_site_and_s_at_10_Pa": [3800.0, 3500.0, 3200.0], "log10_chance_per_collision": {"rev-vdW-DF2": [0.0, 0.0, 0.0], "r²SCAN+rVV10": [0.0, 0.0, 0.0], "optB88-vdW": [0.0, 0.0, 0.0], "RPBE": [-6.0, -5.7, -5.5], "range": [6.0, 5.7, 5.5], "range_without_RPBE": [0.0, 0.0, 0.0]}}}, "in_rev-vdW-DF2": {"apart": {"SiClI3*": "Si to 1 Si; I to 2 Mo (×2)", "Cl*": "Cl to 2 Mo", "SiI3*": "I to 2 Mo (×2); Si to 1 Si"}, "along_the_path": {"before": {"eV_against_the_top_on_the_structures_mesh": -0.57, "parting_Cl1–Si2_Å": 2.12, "bonded": "Si to 1 Si; I to 2 Mo (×2)"}, "top": {"eV_against_the_top_on_the_structures_mesh": 0.0, "parting_Cl1–Si2_Å": 2.65, "bonded": "Cl to 1 Si; Si to 1 Si; I to 2 Mo (×2)"}, "after": {"eV_against_the_top_on_the_structures_mesh": -0.34, "parting_Cl1–Si2_Å": 3.88, "bonded": "Cl to 1 Si; Si to 1 Si; I to 2 Mo (×2)"}}, "at_the_top": {"bonds_to_the_slab_Å": {"Cl1–Si(s)": [2.48], "Si2–Si(s)": [2.55], "I3–Mo(s)": [2.8, 2.84], "I4–Mo(s)": [2.81, 2.81]}, "own_bonds_Å": {"Cl1–Si2": 2.65, "Si2–I3": 2.84, "Si2–I4": 2.78, "Si2–I5": 2.65}, "bader_charge_e": -0.84, "bader_charges_e": {"Cl1": -0.6, "Si2": 0.69, "I3": -0.28, "I4": -0.27, "I5": -0.38}, "work_function_eV": {"clean": 4.92, "with_it": 4.76}, "d_band_centre_of_the_bonded_atoms_when_clean_eV": -0.32, "largest_move_of_a_slab_atom_Å": 0.17, "wavenumbers_cm-1": "124i 25 39 59 61 81 84 94 104 119 121 133 195 204 252", "structure_Å": "Cl1 0.00 0.00 2.27; Si2 1.99 1.63 1.63; I3 4.03 -0.34 1.55; I4 -0.05 3.52 1.49; I5 3.55 3.26 3.01; Si(s) -1.14 -0.09 0.07; Si(s) 2.05 1.58 -0.91; Mo(s) 4.79 0.88 -0.90; Mo(s) 2.96 -1.11 -0.93; Mo(s) 1.17 4.25 -0.93; Mo(s) -0.69 2.28 -0.95"}}, "run_times": ["a search for a fragment's poses with the learned potential PET-MAD (59 atoms): 841 s on 16 vCPUs (Intel Xeon).", "a search for a step's saddles with the learned potential PET-MAD (59 atoms): 1,871 s on 16 vCPUs (Intel Xeon).", "rev-vdW-DF2 search for a saddle and its ends in our DFT code, with the learned potential PET-MAD choosing the steps (59 atoms): 2,091 s on 16 vCPUs (Intel Xeon).", "rev-vdW-DF2 relaxation of a slab in our DFT code (54 atoms): 20 s on 16 vCPUs (AMD EPYC).", "rev-vdW-DF2 single point on a slab in our DFT code, with a search for lower electronic states, 3 runs (54 to 59 atoms): 17 to 370 s each on 16 vCPUs (AMD EPYC, Intel Xeon).", "r²SCAN+rVV10 single point on a slab in our DFT code, with a search for lower electronic states, 2 runs (54 to 59 atoms): 51 to 282 s each on 16 vCPUs (AMD EPYC, Intel Xeon).", "optB88-vdW single point on a slab in our DFT code, with a search for lower electronic states, 2 runs (54 to 59 atoms): 28 to 41 s each on 16 vCPUs (AMD EPYC, Intel Xeon).", "RPBE single point on a slab in our DFT code, with a search for lower electronic states, 2 runs (54 to 59 atoms): 32 to 41 s each on 16 vCPUs (Intel Xeon).", "searches for saddles and their ends with a learned potential, and not DFT (59 atoms): 23 s on one shared H100.", "rev-vdW-DF2 force constants of an adsorbate by finite differences in our DFT code (59 atoms): 474 s on 16 vCPUs (Intel Xeon)."]}